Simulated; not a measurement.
{"formula": "CaCO3·6H2O", "space_group": "C2/c", "property": "band gap", "method": {"name": "HSE06, without phonons or spin–orbit coupling, but for the values that name the coupling", "program": "dft", "known_error": "In our tests on crystals of molecules or rare-gas atoms, HSE06's gap was 2 to 4.6 eV narrower than our G₀W₀'s and 3.8 narrower than one measured band gap, though 0.3 above one edge of absorption."}, "notes": ["Coordinates of k are in the reciprocal axes of the conventional cell."], "values": {"band_gap_eV": 7.0, "gap_type": "direct", "valence_top_at": "Γ", "conduction_bottom_at": "Γ", "least_direct_gap_eV": 7.0, "band_gap_with_spin_orbit_eV": 7.0}, "structure": {"cell": {"a": 8.599, "b": 8.222, "c": 10.83, "beta": 110.64}, "sites": [["Ca", "4e", 0, 0.1496, 0.25], ["H", "8f", 0.0779, 0.1901, 0.0012], ["H", "8f", 0.1567, 0.3394, 0.0945], ["H", "8f", 0.1289, 0.4941, 0.334], ["H", "8f", 0.1257, 0.3974, 0.6498], ["H", "8f", 0.1857, 0.4075, 0.5266], ["H", "8f", 0.2149, 0.1155, 0.6418], ["C", "4e", 0, 0.8064, 0.25], ["O", "4e", 0, 0.6503, 0.25], ["O", "8f", 0.0242, 0.1135, 0.6561], ["O", "8f", 0.1242, 0.2252, 0.094], ["O", "8f", 0.1729, 0.3852, 0.3636], ["O", "8f", 0.2097, 0.4445, 0.618]], "relaxed_in": "r²SCAN+rVV10", "starting_structure": "a measured one from the Crystallography Open Database"}, "ground_state": {"method": "r²SCAN+rVV10", "program": "dft", "energy_above_hull_meV_per_atom": 0, "band_gap_eV": 5.63, "magnetic_order": "none"}, "notes_on_the_results": {"notes": ["The valence bands are as high at the zone-boundary point k = (0, 1, 0), to within 0.01 eV.", "Spin–orbit coupling doesn't change the gap in r²SCAN on this structure, and so is taken not to change HSE06's.", "The remaining notes are on the crystal's structure and ground state.", "Its volume ends 7% smaller than in the measured structure from which it began. The calculation leaves out thermal and zero-point expansion."]}, "run_times": {"this_property": ["HSE06 single point with band energies (46 atoms, 18 k-points, bands at 4 k-points): 24 s on 16 vCPUs (AMD EPYC).", "r²SCAN single point (46 atoms, 30 k-points): 12 s on 4 vCPUs (AMD EPYC).", "r²SCAN single point (46 atoms, 120 k-points): 13 s on 16 vCPUs (Intel Xeon).", "r²SCAN single point with band energies, 2 runs (46 atoms, 30 k-points): 8 s (bands at 10 k-points) and 11 s (bands at 72 k-points) on 16 vCPUs (AMD EPYC).", "r²SCAN+SOC single point with band energies (46 atoms, 30 k-points, with a search for the band edges over many further k-points): 27 s on 16 vCPUs (AMD EPYC).", "Together these used 23 vCPU-minutes.", "Of these, the runs added for a study of the band edges with spin–orbit coupling (methods run: r²SCAN, r²SCAN+SOC) used 17 vCPU-minutes.", "A calculation may also rest on runs that weren't added for it."]}}